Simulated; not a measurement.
{"formula": "Sn3GeO8", "space_group": "Immm", "property": "point defect", "of": {"defect": "Cl on O's site", "site": ["O", "4h", 0, 0.2028, 0.5]}, "method": {"name": "HSE06 supercell at one k-point, with the atoms relaxed from where r²SCAN left them after a search in PBEsol, and corrected for its size, with r²SCAN's changes of energy in a larger supercell of 252 atoms", "program": "VASP 6.6.1, with our DFT code for the band gap and the permittivities, and pydefect 0.10.1 for the correction", "known_error": "Twenty donors' levels were 0.13 eV from measured ones on average, but the eight deeper than 0.1 eV were 0.3 off and the worst 1.2; those tests had no larger supercell and no relaxation in the hybrid."}, "notes": ["Only the nearest neighbours are listed, so longer bonds may be left out. An element's sites are numbered in the order in which the structure lists them.", "The remaining notes are on the crystal's structure and ground state.", "The gap of an oxide of Zn, Cd, In or tetravalent Sn in r²SCAN is often half the real one."], "caution": "Some of these results are doubtful; see the notes after them.", "values": {"host_band_gap_eV": 2.89, "stable_charges": [1, 0], "transition_levels": [{"charges": "+1/0", "above_valence_band_eV": 2.87, "below_conduction_band_eV": 0.02, "kind": "shallow donor"}]}, "structure": {"cell": {"a": 6.239, "b": 6.609, "c": 6.627}, "sites": [["Sn", "2a", 0, 0, 0], ["Sn", "4f", 0.2494, 0.5, 0], ["Ge", "2b", 0, 0.5, 0.5], ["O", "4g", 0, 0.3028, 0], ["O", "4h", 0, 0.2028, 0.5], ["O", "8m", 0.2675, 0, 0.1874]], "relaxed_in": "r²SCAN", "starting_structure": "an ordered model of a disordered alloy, made by putting other elements into a structure from the Materials Project or the Crystallography Open Database and relaxing it with the learned potential PET-OMat"}, "ground_state": {"method": "r²SCAN", "program": "our DFT code", "energy_above_hull_meV_per_atom": 35, "magnetic_order": "none"}, "notes_on_the_results": {"notes": ["Charges from +1 to −1 were calculated, in a supercell of 96 atoms whose images lie 11.2 Å apart. There, at one mean-value k-point, away from Γ, VASP relaxed 25 defect structures with PBEsol, and then, with r²SCAN, the best at each charge that the defect held. A relaxation stops, often at its first step in the second functional, once it is predicted to gain under 4 meV more in the first or 8 meV in the second, and that gain is counted. One that runs out of steps may have up to 50 meV left. The size correction (after Kumagai and Oba) uses a static permittivity of 10.2 to 13.8 by axis. Each of three sites of O had its own search through the charges. The numbers here are for the site O2, on which the defect costs least in r²SCAN, to within 0.05 eV, at a charge of +1.", "VASP then relaxed the perfect cell and two of the defect's structures in HSE06, on the same lattice. The perfect cell's atoms moved by up to 0.01 Å, which gained 0.01 eV, and the defect's structures were given the same moves beforehand. The valence-band top is the perfect cell's highest level, moved by r²SCAN's step from its k-point to the true top. The gap of 2.89 eV is HSE06's by our DFT code on r²SCAN's structure, plus the 0.02 eV by which relaxing widened it at the cell's k-point. These values leave out spin–orbit coupling, which hardly changes the ground state's gap.", "With r²SCAN, VASP also relaxed the states that are stable or nearly so in a larger supercell, of 252 atoms whose images lie 14.6 Å apart, and corrected them likewise. That changed their energies by −0.11 eV at +1. HSE06 wasn't run in that cell, and its energies at those charges are given the same changes.", "As the Fermi level rises through the gap, the defect's charge goes from +1 to 0. (+1/0) is shallow: no deeper state of its electron was found, and a hydrogen-like model with a calculated band mass of 0.23 free-electron masses binds it by roughly 0.02 eV. No negative state was found to be stable in the gap.", "Counting from the valence-band top, the study from r²SCAN's energies, in HSE06's gap of 2.87 eV on r²SCAN's structure, has (+1/0) shallow, about 0.02 eV from the conduction-band bottom by a hydrogen-like model.", "At a charge of +1, it has 1 Ge at 2.29 Å, 2 Sn at 2.36 Å and 4 O at 2.78 Å, where O had 1 Ge at 1.97 Å, 2 Sn at 2.06 Å and 4 O at 2.74 Å.", "In HSE06 some of the charge is in a band at a charge of 0, so that state is left out.", "The defect's own relaxation in HSE06 gained 0.02 eV at +1.", "At a charge of −1 the extra electrons spread widely from each of the search's usual starting structures that settled in PBEsol, whose conduction band lies too low. So four distorted starting structures were relaxed again at a k-point where that band lies 0.89 eV higher. None gave a settled structure with those electrons localised in the gap. A DX centre isn't ruled out.", "The levels on the other sites are only for information, and are from r²SCAN's energies in the first supercell, counted from HSE06's valence-band top. On O3 it costs 0.15 eV more in mid-gap, and has (+1/0) shallow, about 0.02 eV from the conduction-band bottom by a hydrogen-like model. On O1 it costs 1.08 eV more in mid-gap, and has (+1/0) shallow, about 0.02 eV from the conduction-band bottom by a hydrogen-like model.", "These further numbers aren't settled. A state at a charge of 0 isn't counted, since some of the charge is in a band. If it is counted, then by HSE06's own states, at +1 and 0, (+1/0) lies 0.90 eV inside the conduction band. The energy of so spread an electron depends on the cell. At its one k-point, the perfect crystal's lowest empty level lies 1.04 eV above the conduction-band bottom, and the electron gains up to 0.12 eV by exchange with itself.", "A shallow level's depth isn't the hybrid's own, since the model takes its mass and permittivity from the study in r²SCAN. HSE06 often makes so wide a gap too narrow, by a few tenths of an eV or, in the widest, by over 2 eV, so levels may lie further from one edge or both than is given, and one just inside the true gap may be missed."]}, "run_times": {"this_property": ["Our DFT code, r²SCAN single point (12 atoms, 4×4×4 k-mesh): 4 s on 4 vCPUs (AMD EPYC).", "Our DFT code, HSE06 single point (12 atoms, 4×4×4 k-mesh): 16 s on 16 vCPUs (AMD EPYC).", "Our DFT code, r²SCAN single point with band energies (12 atoms, 5×5×5 k-mesh, bands at 4 k-points): 7 s on 4 vCPUs (AMD EPYC).", "Our DFT code, r²SCAN DFPT Γ-point phonons, permittivity and Born charges with their ground state (12 atoms, 108 k-points, further k-points of its own for the field's response): 29 s on 16 vCPUs (AMD EPYC).", "pydefect, finite-size charge corrections, 26 runs: 2 to 3 s each on 4 vCPUs, summing to 53 s.", "Its runs, timed or not, include those on the perfect crystal, and the semilocal search for the defect's structures."]}}